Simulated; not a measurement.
{"formula": "Ca2Al2O5", "space_group": "Ima2", "property": "point defect", "of": {"defect": "Cl on O's site", "site": ["O", "8c", 0.1412, 0.0562, 0.4792]}, "method": {"name": "HSE06 supercell at one k-point, with the atoms relaxed from where r²SCAN left them after a search in PBEsol, and corrected for its size, with r²SCAN's changes of energy in a larger supercell of 216 atoms", "program": "VASP 6.6.1, with our DFT code for the band gap and the permittivities, and pydefect 0.10.1 for the correction", "known_error": "Twenty donors' levels were 0.13 eV from measured ones on average, but the eight deeper than 0.1 eV were 0.3 off and the worst 1.2; those tests had no larger supercell and no relaxation in the hybrid."}, "notes": ["Only the nearest neighbours are listed, so longer bonds may be left out. An element's sites are numbered in the order in which the structure lists them.", "The remaining notes are on the crystal's structure and ground state.", "The measured crystal that matches it was made under high pressure, and may be only metastable at normal pressure.", "The gap in r²SCAN is typically 20 to 30% too narrow, by our tests."], "caution": "Some of these results are doubtful; see the notes after them.", "values": {"host_band_gap_eV": 5.35, "stable_charges": null, "transition_levels": [{"charges": "+1/-1", "above_valence_band_eV": null, "below_conduction_band_eV": null}]}, "structure": {"cell": {"a": 14.374, "b": 5.404, "c": 5.228}, "sites": [["Ca", "8c", 0.1074, 0.0245, 0], ["Al", "4a", 0, 0, 0.4936], ["Al", "4b", 0.25, 0.5744, 0.0427], ["O", "4b", 0.25, 0.6365, 0.3791], ["O", "8c", 0.0104, 0.7477, 0.2447], ["O", "8c", 0.1412, 0.0562, 0.4792]], "relaxed_in": "r²SCAN", "starting_structure": "a measured one from the Crystallography Open Database"}, "ground_state": {"method": "r²SCAN", "program": "our DFT code", "energy_above_hull_meV_per_atom": 0, "magnetic_order": "none"}, "notes_on_the_results": {"notes": ["Charges from +1 to −1 were calculated, in a supercell of 90 atoms whose images lie 11.0 Å apart. There, at one mean-value k-point, away from Γ, VASP relaxed 38 defect structures with PBEsol, and then, with r²SCAN, the best at each charge that the defect held. A relaxation stops, often at its first step in the second functional, once it is predicted to gain under 4 meV more in the first or 8 meV in the second, and that gain is counted. One that runs out of steps may have up to 50 meV left. The size correction (after Kumagai and Oba) uses a static permittivity of 9.8 to 14.3 by axis. Each of three sites of O had its own search through the charges. The numbers here are for the site O3, on which the defect costs least in PBEsol at a charge of +1.", "VASP then relaxed the perfect cell and three of the defect's structures in HSE06, on the same lattice. The perfect cell's atoms moved by up to 0.01 Å, which gained 0.01 eV, and the defect's structures were given the same moves beforehand. The valence-band top is the perfect cell's highest level, moved by r²SCAN's step from its k-point to the true top. The gap of 5.35 eV is HSE06's by our DFT code on r²SCAN's structure, plus the 0.05 eV by which relaxing widened it at the cell's k-point.", "The study in r²SCAN has these doubts. At a charge of −1, but for the move of the conduction-band bottom to HSE06's, electrons are bound hardly more deeply than in the perfect crystal, if at all, and may lie on the host. So that charge isn't counted. Whether a charge more negative than 0 is stable isn't known, since that turns on an energy that this method can't give. The hybrid started only from its structures, so a level beside a charge of −1 isn't settled here either.", "With r²SCAN, VASP also relaxed the states that are stable or nearly so in a larger supercell, of 216 atoms whose images lie 14.4 Å apart, and corrected them likewise. That changed their energies by −0.07 eV at +1 and +0.15 eV at −1. HSE06 wasn't run in that cell, and its energies at those charges are given the same changes.", "As the Fermi level rises through the gap, the defect's charge seems to go from +1 to −1. (+1/−1) isn't settled: at a charge of 0, the search for a trapped electron found only one that has at most a quarter of its orbital on any one atom, and whose depth this method can't give. Such a carrier can still be a small polaron that one atom shares with its neighbours. By r²SCAN or r²SCAN+rVV10, with the self-interaction taken out, most that we examined had over two thirds of their orbital on seven atoms. Whatever that state's energy, the charges +1 and −1 cross 4.87 eV above the valence-band top and 0.48 eV below the conduction-band bottom, so the donor level is at least that deep. The charge of −1 may not be stable at all, since the state at a charge of 0 may lie lower.", "Counting from the valence-band top, the study from r²SCAN's energies, in HSE06's gap of 5.30 eV on r²SCAN's structure, has (+1/−1) unsettled at 4.84 eV. Not all of that study's levels are settled.", "At a charge of +1, it has 2 Al at 2.11 to 2.65 Å and 3 Ca at 2.55 to 3.04 Å, where O had 2 Al at 1.75 to 2.06 Å and 3 Ca at 2.31 to 2.77 Å, and lies 0.4 Å off the site. At a charge of −1, it has 2 Al at 2.13 to 2.71 Å and 3 Ca at 2.62 to 3.01 Å, where O had 2 Al at 1.75 to 2.06 Å and 3 Ca at 2.31 to 2.77 Å, and lies 0.5 Å off the site.", "The defect's own relaxation in HSE06 gained 0.02 eV at +1 and 0.02 eV at −1.", "The levels on the other sites are only for information, and are from r²SCAN's energies in the first supercell, counted from HSE06's valence-band top. On O2 it costs 1.16 eV more in mid-gap, and has (+1/−1) unsettled at 4.70 eV. On O1 it costs 1.60 eV more in mid-gap, and has (+1/−1) unsettled at 3.80 eV. So a lower state on another site may have been missed.", "These further numbers aren't settled. A state at a charge of 0 isn't counted, since a carrier is held only weakly or loosely, and a distortion that wasn't calculated might trap it. If it is counted, then by HSE06's own states, at +1, 0 and −1, the metastable (+1/0) lies 0.42 eV below the conduction-band bottom, and the uncounted state at a charge of 0 misses being stable by 0.06 eV.", "HSE06 often makes so wide a gap too narrow, by a few tenths of an eV or, in the widest, by over 2 eV, so levels may lie further from one edge or both than is given, and one just inside the true gap may be missed."]}, "run_times": {"this_property": ["Our DFT code, r²SCAN single point (18 atoms, 72 k-points): 12 s on 4 vCPUs (AMD EPYC).", "Our DFT code, HSE06 single point with band energies (18 atoms, 32 k-points, bands at 2 k-points): 44 s on 16 vCPUs (AMD EPYC).", "Our DFT code, r²SCAN single point with band energies (18 atoms, 128 k-points, bands at 4 k-points): 16 s on 4 vCPUs (AMD EPYC).", "Our DFT code, r²SCAN DFPT Γ-point phonons, permittivity and Born charges with their ground state (18 atoms, 72 k-points, further k-points of its own for the field's response): 36 s on 16 vCPUs (AMD EPYC).", "pydefect, finite-size charge corrections, 49 runs: 2 to 4 s each on 4 vCPUs (AMD EPYC), summing to 2.1 min.", "Its runs, timed or not, include those on the perfect crystal, and the semilocal search for the defect's structures."]}}